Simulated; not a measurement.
{"material": "amorphous Si₆₆Mg₂₆La₈ oxide", "nominal_atomic_percent": {"La": 2.96, "Mg": 9.63, "O": 62.96, "Si": 24.44}, "how_its_cells_were_made": "The learned potential PET-MAD-S 1.6 cooled 6 melts of about 100 atoms (starting temperature 3600 to 3900 K) at 80 to 87 K/ps, with its pressure corrected to DFT's, to 45% of their starting temperature, and then to 300 K in a few ps. VASP, in r²SCAN+rVV10 without spin, then relaxed each glass's atoms and volume at 0 K. Springs kept the hot anions from pairing. So fast a quench leaves more disorder than a real glass has, and the composition may really crystallise or unmix.", "cell": "Number 2 of 6. One cell's values scatter about the glass's.", "atoms_in_the_cell": {"La": 4, "Mg": 9, "O": 63, "Si": 24}, "structure": {"method": "A learned potential's quench, last relaxed in r²SCAN+rVV10 by our DFT code.", "cubic_cell_side_angstrom": 11.13, "positions_angstrom": {"La": [[7.47, 2.6, 9.5], [7.46, 5.36, 6.49], [2.21, 10.52, 4.78], [9.98, 6.19, 10.69]], "Mg": [[1.68, 6.26, 9.13], [1.59, 3.39, 10.8], [1.75, 0.79, 1.57], [4.67, 7.21, 4.43], [4.67, 7.34, 8.59], [10.47, 3.1, 1.62], [1.3, 9.74, 8.91], [10.15, 11.11, 7.36], [4.78, 7.29, 1.01]], "O": [[10.94, 7.01, 5.92], [2.71, 4.93, 10.18], [4.64, 4.23, 0.71], [3.1, 8.44, 1.2], [2.83, 0.06, 7.96], [7.13, 10.47, 6.3], [4.82, 6.46, 10.4], [3.19, 6.26, 5.14], [9.35, 8.8, 1.29], [5.68, 0.23, 8.35], [9.82, 2.13, 3.45], [7.38, 9.41, 8.7], [4.52, 4.82, 6.94], [0.92, 0.79, 3.39], [1.69, 8.17, 10.04], [10.46, 0.34, 5.45], [9.46, 0.16, 0.12], [8.33, 0.68, 8.21], [2.71, 5.44, 1.97], [0.33, 4.74, 1.29], [8.52, 6.38, 1.71], [0.75, 6.26, 3.55], [8.83, 3.96, 0.72], [9.85, 2.25, 9.68], [4.05, 2.29, 7.57], [9.7, 7.63, 3.74], [9.52, 4.53, 3.17], [1.11, 10.08, 0.65], [9.77, 10.81, 2.84], [0.23, 3.57, 4.91], [3.69, 8.85, 3.79], [8.29, 7.36, 9.99], [11.06, 9.25, 7.47], [8.75, 3.71, 5.55], [1.89, 4.54, 6.79], [6.07, 5.4, 4.76], [5.91, 8.23, 5.5], [8.84, 4.37, 8.8], [5.23, 6.41, 2.62], [6.5, 6.92, 8.09], [10.81, 3.2, 7.41], [6.92, 4.32, 2.5], [3.0, 6.66, 7.8], [0.81, 7.26, 1.13], [8.85, 7.63, 7.35], [0.85, 8.87, 4.32], [0.06, 0.12, 9.18], [0.33, 1.77, 0.44], [3.22, 10.95, 2.43], [4.53, 10.42, 6.17], [7.38, 8.42, 2.95], [11.0, 6.8, 8.56], [5.29, 9.28, 1.7], [1.71, 1.92, 6.54], [4.44, 3.88, 3.22], [5.1, 3.94, 9.4], [6.07, 10.47, 3.94], [4.2, 9.16, 8.61], [7.49, 10.69, 1.62], [2.54, 2.78, 1.44], [6.55, 3.25, 7.5], [1.99, 2.23, 9.29], [0.2, 4.44, 9.74]], "Si": [[10.63, 0.97, 10.41], [4.28, 4.94, 10.43], [1.17, 5.89, 2.04], [4.35, 10.5, 7.82], [10.52, 0.67, 3.89], [9.8, 3.49, 4.42], [7.73, 7.83, 8.58], [10.52, 7.72, 7.33], [4.99, 3.56, 7.79], [5.92, 9.79, 5.44], [3.76, 9.47, 2.33], [0.9, 3.35, 6.36], [3.11, 5.63, 6.56], [1.6, 8.58, 0.47], [7.16, 10.77, 7.89], [10.29, 3.63, 8.85], [8.37, 4.76, 2.04], [2.58, 1.72, 7.94], [9.11, 10.43, 1.43], [0.08, 7.48, 4.38], [8.78, 7.81, 2.46], [3.5, 3.98, 1.89], [6.58, 9.77, 2.59], [5.65, 4.99, 3.28]]}}, "density": {"method": "The volume that VASP's r²SCAN+rVV10 gave after the learned potential's quench.", "known_error": "It was 4% from the measured density (root mean square) in 45 oxide glasses and dense films.", "g_per_cm3": 2.96}, "thermal_conductivity": {"method": "Calculated by the harmonic theory of Allen and Feldman, in r²SCAN+rVV10 without spin, by our plane-wave PAW DFT code. That relaxed the cell's atoms again at its volume, to 0.003 eV/Å, and found its force constants by perturbation theory, at 500 eV and Γ. They were interpolated to 4×4×4 wavevectors, with the long-ranged forces of the Born charges. A mode's diffusivity sums its couplings to the others by the heat flux, and we gave that sum's delta function a Gaussian's standard deviation of 1.4 meV, which is four spacings of the lower half of the modes. The modes have Bose–Einstein statistics, and the structure is frozen at every temperature. Anharmonicity, the long free paths of sound waves, any electrons' heat and a film's interfaces are left out.", "known_error": "It usually reads low, and it failed its check on films. For about 55 bulk oxide glasses at room temperature, it gave a median 0.8 of the measured value, and 0.65 to 1.1 for eight in ten. About a quarter of those were measured as diffusivities, which we multiplied by our own heat capacities. For 19 oxide and nitride films the median was 0.8 too, but that range was 0.5 to 1.6, and it predicted the changes between one laboratory's films no better than assuming none. In–Zn and In–Ga–Zn oxides read 0.45 to 0.75, and no oxide of Hf or Zr could be checked. Other temperatures are nearly unchecked, and the cold values can be much lower still, as Si₃N₄'s was at 100 K.", "at_300_k_w_per_m_k": 0.766, "along_x_y_and_z_at_300_k_w_per_m_k": [0.844, 0.727, 0.727], "by_temperature_w_per_m_k": {"100 K": 0.384, "150 K": 0.534, "200 K": 0.638, "250 K": 0.711, "300 K": 0.766, "400 K": 0.84, "500 K": 0.886, "600 K": 0.916}}, "dielectric_response": {"method": "Perturbation theory in r²SCAN+rVV10 by our DFT code, on a shifted 2×2×2 mesh, with the ions' part from the harmonic modes at Γ. One soft mode can dominate that part in a cell.", "known_error": "These weren't themselves checked against measurements. In 356 oxide cells both constants were a median 2% above those of a method in VASP, whose static constant erred by about 25% against measured oxides. That one was 1.6 to 1.8 times too high for five of nine films with much La or Zr, and only 0.4 to 0.6 of the four highest measured constants, those of Nb₂O₅, SrTa₂O₆, LaLuO₃ and a bismuth borate.", "electronic_dielectric_constant": 2.52, "static_dielectric_constant": 7.47, "mean_born_charges_e": {"La": 3.77, "Mg": 2.04, "O": -1.73, "Si": 3.14}}, "run_times": ["r²SCAN+rVV10 relaxation, perturbation theory with a field and Allen–Feldman sums in our DFT code (100 atoms): 447 s on 16 vCPUs (AMD EPYC)."]}